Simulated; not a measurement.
{"formula": "Ca3ZnGa2", "space_group": "P4/mmm", "property": "Bader charges", "method": {"name": "r²SCAN, with Bader's analysis of the density", "program": "our DFT code", "known_error": "In our tests on over 100 crystals, our DFT code's and VASP's mean charges of an element differed by 0.01 e in the median, and by about 0.3 e at most, in perchlorates, where our DFT code's match a calculation with all the electrons."}, "notes": ["A Bader charge is not an oxidation state: in a salt it's usually smaller, and in an alloy it also counts how the atoms share the space.", "Our own script averages the atoms' charges, and gives any maximum of the density on a bond between two like atoms of a non-metal or metalloid to those atoms.", "Electrons between the atoms, as in an electride, count as an atom's unless the density has a maximum there."], "structure": {"cell": {"a": 3.638, "c": 11.033}, "sites": [["Ca", "1a", 0, 0, 0], ["Ca", "2g", 0, 0, 0.3324], ["Zn", "1d", 0.5, 0.5, 0.5], ["Ga", "2h", 0.5, 0.5, 0.1661]], "relaxed_in": "r²SCAN", "starting_structure": "a calculated one from the Alexandria database"}, "values": {"mean_charges_e": {"Ca": 1.3, "Zn": -1.22, "Ga": -1.34}, "mean_basin_volumes_Å3": {"Ca": 15.0, "Zn": 32.7, "Ga": 34.1}}, "ground_state": {"method": "r²SCAN", "program": "our DFT code", "energy_above_hull_meV_per_atom": 54, "magnetic_order": "none"}, "run_times": {"this_property": ["Our DFT code, r²SCAN single point with Bader charges (6 atoms, 588 k-points): 15 s on 4 vCPUs (AMD EPYC)."]}}